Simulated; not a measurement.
{"formula": "Ca4AsPO", "space_group": "I4mm", "property": "dielectric response", "method": {"name": "r²SCAN perturbation theory, at 0 K", "program": "dft", "known_error": "In our tests against measurements, in r²SCAN, electronic permittivities of main-group and closed-shell compounds were typically 4% too high (65 crystals), and static ones from 20 to 40 were 16% off (20, mostly measured at room temperature)."}, "notes": ["The indices and the reflectance, at normal incidence, hold well below the gap and above the vibrations, and the polarisability is by Clausius and Mossotti's relation. A single permittivity is a mean over directions, and the single index and the reflectance follow from the mean electronic permittivity. The principal indices are listed lowest first, and the birefringence is their spread.", "Tensors have x along a and y in the plane of a and b, and a Born tensor is that of the atom at its site's listed position, with a row for each direction of the field. An element's sites are numbered in the structure's order.", "The listed frequencies are harmonic, at Γ and transverse, with each degenerate set given once. Stability away from Γ wasn't calculated.", "The static permittivity is for a cell that keeps its shape, so it leaves out any part from a piezoelectric strain.", "The remaining notes are on the crystal's structure and ground state.", "The gap in r²SCAN is typically 20 to 30% too narrow, by our tests."], "caution": "Some of these results are doubtful; see the notes after them.", "structure": {"cell": {"a": 4.508, "c": 15.245}, "sites": [["Ca", "2a", 0, 0, 0], ["Ca", "2a", 0, 0, 0.3455], ["Ca", "4b", 0, 0.5, 0.1679], ["As", "2a", 0, 0, 0.8071], ["P", "2a", 0, 0, 0.5342], ["O", "2a", 0, 0, 0.164]], "relaxed_in": "r²SCAN", "starting_structure": "a calculated one from the Alexandria database"}, "values": {"static_permittivity": 23.3, "electronic_permittivity": 6.7, "ionic_permittivity": 16.6, "refractive_index": 2.59, "principal_refractive_indices": [2.53, 2.618, 2.618], "birefringence": 0.088, "reflectance_below_the_gap": 0.196, "electronic_polarisability_Å3_per_formula_unit": 24.2, "static_permittivity_tensor": [[24.4, 0, 0], [0, 24.4, 0], [0, 0, 21.2]], "electronic_permittivity_tensor": [[6.85, 0, 0], [0, 6.85, 0], [0, 0, 6.4]], "born_charges_e": [{"site": "Ca1", "mean": 2.35, "tensor": [[2.37, 0, 0], [0, 2.37, 0], [0, 0, 2.31]]}, {"site": "Ca2", "mean": 2.31, "tensor": [[2.38, 0, 0], [0, 2.38, 0], [0, 0, 2.16]]}, {"site": "Ca3", "mean": 2.28, "tensor": [[2.64, 0, 0], [0, 2.03, 0], [0, 0, 2.17]]}, {"site": "As", "mean": -3.01, "tensor": [[-3.05, 0, 0], [0, -3.05, 0], [0, 0, -2.93]]}, {"site": "P", "mean": -3.15, "tensor": [[-3.12, 0, 0], [0, -3.12, 0], [0, 0, -3.21]]}, {"site": "O", "mean": -3.06, "tensor": [[-3.25, 0, 0], [0, -3.25, 0], [0, 0, -2.67]]}], "infrared_active_frequencies_cm-1": [105, 127, 129, 134, 173, 182, 216, 256, 259, 315, 445], "permittivity_that_each_adds": [6.86, 0.02, 3.13, 0.05, 3.66, 0.66, 0.25, 0.83, 0.39, 0.07, 0.7], "other_optical_frequencies_cm-1": [141], "highest_polar_longitudinal_frequency_cm-1": 487}, "ground_state": {"method": "r²SCAN", "program": "dft", "energy_above_hull_meV_per_atom": 1, "magnetic_order": "none"}, "notes_on_the_results": {"notes": ["The k-mesh may be coarse for the vibrations. It wasn't refined further, since a small error in their forces would change the static permittivity by under 4%.", "Of the 16.6 that the ions add to the mean permittivity, 6.86 comes from the vibration at 105 cm⁻¹ (kinetic energy 69% Ca and 30% As), 3.66 from that at 173 cm⁻¹ (60% P and 39% Ca) and 3.13 from that at 129 cm⁻¹ (51% Ca and 48% O). The polar vibrations' mean frequency, weighted by what each adds and taken over inverse squares, is 130 cm⁻¹.", "The lowest optical vibration's kinetic energy is 69% Ca and 30% As, and the highest one's 74% O and 25% Ca."]}, "run_times": {"this_property": ["r²SCAN DFPT Γ-point phonons, permittivity and Born charges with their ground state (7 atoms, 100 k-points, 600-point k-mesh for the density and further k-points of its own for the field's response): 45 s on 16 vCPUs (Intel Xeon)."]}}